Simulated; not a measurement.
{"formula": "Cs3U3NpS8", "space_group": "R-3m", "property": "Bader charges", "method": {"name": "r²SCAN+rVV10, with Bader's analysis of the density", "program": "our DFT code", "known_error": "In our tests on over 100 crystals, our DFT code's and VASP's mean charges of an element differed by 0.01 e in the median, and by about 0.3 e at most, in perchlorates, where our DFT code's match a calculation with all the electrons."}, "notes": ["A Bader charge is not an oxidation state: in a salt it's usually smaller, and in an alloy it also counts how the atoms share the space.", "Our own script averages the atoms' charges, and gives any maximum of the density on a bond between two like atoms of a non-metal or metalloid to those atoms.", "Electrons between the atoms, as in an electride, count as an atom's unless the density has a maximum there.", "The values leave out spin–orbit coupling.", "The remaining notes are on the crystal's structure and ground state.", "A partly filled 5f shell has several states in r²SCAN, and a calculation can end in one that is up to 0.1 eV per atom above the lowest, with another gap and another ranking of the magnetic orders.", "The ground state's moments on uranium and neptunium are the spins alone, without the orbital moments that spin–orbit coupling brings. The real moments on uranium and neptunium, and their order, may be quite different, or they may vanish.", "r²SCAN puts the filled 5f levels of uranium and neptunium too high and the empty ones too low, which can close a gap, and then makes its magnetic order unreliable.", "r²SCAN+rVV10 can give a metal moments that are too large, or that the real one lacks, and can choose the wrong order."], "caution": "The crystal's structure or ground state is in some doubt; see the notes after the results.", "structure": {"cell": {"a": 8.222, "c": 24.323}, "sites": [["Cs", "9d", 0.5, 0, 0.5], ["U", "9e", 0.5, 0, 0], ["Np", "3a", 0, 0, 0], ["S", "6c", 0, 0, 0.2722], ["S", "18h", 0.1652, 0.8348, 0.6064]], "relaxed_in": "r²SCAN+rVV10", "starting_structure": "a calculated one from the Alexandria database"}, "values": {"mean_charges_e": {"Cs": 0.8, "U": 1.99, "Np": 1.88, "S": -1.28}, "mean_basin_volumes_Å3": {"Cs": 37.3, "U": 21.1, "Np": 21.0, "S": 32.5}}, "ground_state": {"method": "r²SCAN+rVV10", "program": "our DFT code", "energy_above_hull_meV_per_atom": 0, "magnetic_order": "ferromagnetic", "kind_of_order_is_decided_in_this_method": false}, "notes_on_the_results": {"notes": ["The basins leave out 4% of the cell, where the density is under 0.001 electrons per bohr³.", "The remaining notes are on the crystal's structure and ground state.", "The magnetic order is undecided, since the lowest states are too close to rank with confidence."]}, "run_times": {"this_property": ["Our DFT code, r²SCAN+rVV10 single point with Bader charges (15 atoms, 200 k-points, spin-polarised): 2.2 min on 16 vCPUs (Intel Xeon)."]}}